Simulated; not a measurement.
{"formula": "C7H7NO4S", "space_group": "P2_1/c", "property": "effective masses", "method": {"name": "r²SCAN+rVV10 without spin–orbit coupling or phonons, as the bare bands' conductivity masses, averaged over each edge's carriers at 300 K", "program": "The DFT code and BoltzTraP2 26.3.1"}, "notes": ["A carrier's mass is the harmonic mean over directions.", "The distance to the next band is the least at one k-point, among the states within 0.1 eV of the edge.", "A density-of-states mass gives the effective density of states at 300 K, and can lie under the conductivity mass where a band isn't parabolic.", "Values are capped at 50 mₑ. A heavier mass is only rough, and the interpolation's noise can make it far too light.", "Coordinates of k are in the reciprocal axes of the conventional cell.", "The remaining notes are on the crystal's structure and ground state.", "In a crystal of molecules, the gap in r²SCAN+rVV10 was typically 35 to 45% narrower than by G₀W₀ in our tests."], "values": {"electron_mass_mₑ": 6.6, "electron_masses_by_direction_mₑ": {"at 28° from the normal to the bc plane": 3.2, "at 8° from [10−1]": 11, "along b": 20}, "electron_density_of_states_mass_mₑ": 6.6, "effective_density_of_conduction_states_at_300_K_per_cm3": 4.2e+20, "conduction_bottom_at": "zone-boundary point k = (0.5, 0, 0)", "distance_to_the_next_conduction_band_eV": 0.0, "hole_mass_mₑ": 24, "hole_masses_by_direction_mₑ": {"along a": 16, "along b": 17, "normal to the ab plane": "over 50"}, "hole_density_of_states_mass_mₑ": 11, "effective_density_of_valence_states_at_300_K_per_cm3": 8.7e+20, "valence_top_at": "zone-boundary point k = (0.5, 0, 0)", "distance_to_the_next_valence_band_eV": 0.0}, "structure": {"cell": {"a": 6.177, "b": 7.755, "c": 16.218, "beta": 90.74}, "sites": [["C", "4e", 0.0855, 0.1993, 0.3914], ["C", "4e", 0.0944, 0.7456, 0.4527], ["C", "4e", 0.1134, 0.1919, 0.0286], ["C", "4e", 0.1234, 0.6449, 0.0904], ["C", "4e", 0.2065, 0.2179, 0.952], ["C", "4e", 0.2145, 0.6708, 0.0134], ["C", "4e", 0.3535, 0.7106, 0.2352], ["H", "4e", 0.1518, 0.1773, 0.3307], ["H", "4e", 0.1597, 0.7233, 0.3923], ["H", "4e", 0.2069, 0.7257, 0.7563], ["H", "4e", 0.3679, 0.1706, 0.9406], ["H", "4e", 0.3758, 0.6251, 0.0002], ["H", "4e", 0.4544, 0.6984, 0.7019], ["H", "4e", 0.4436, 0.6525, 0.2865], ["O", "4e", 0.1417, 0.0779, 0.7118], ["O", "4e", 0.1448, 0.0557, 0.1547], ["O", "4e", 0.4327, 0.078, 0.0807], ["O", "4e", 0.4732, 0.0266, 0.6301], ["N", "4e", 0.2388, 0.1022, 0.0927], ["S", "4e", 0.2802, 0.5407, 0.1684]], "relaxed_in": "r²SCAN+rVV10", "starting_structure": "a measured one from the Crystallography Open Database"}, "ground_state": {"method": "r²SCAN+rVV10", "program": "dft", "energy_above_hull_meV_per_atom": 403, "magnetic_order": "none"}, "notes_on_the_results": {"notes": ["Holes, whose edge lies at the zone-boundary point k = (0.5, 0, 0): 16.4 mₑ along a, 16.9 along b and 230 normal to the ab plane, with a harmonic mean of 24.1. Their density-of-states mass, with all bands and valleys, is 10.6 mₑ. At the edge's own wavevector, the next band lies 0.02 eV lower. Among the states within 0.1 eV of the edge, that vertical distance falls to zero.", "The remaining notes are on the crystal's structure and ground state.", "Its volume ends 8% smaller than in the measured structure from which it began. The calculation leaves out thermal and zero-point expansion."], "on_the_method": {"known_error": "We have no test on crystals of molecules or on bands as narrow as its electrons' and holes', whose masses depend strongly on the functional, and whose real carriers often hop as small polarons."}}, "run_times": {"this_property": ["r²SCAN+rVV10 single point with band energies, 5 runs (80 atoms, 12 k-points): from 24 s (bands at 26 k-points) to 2.9 min (bands at 320 k-points) on 16 vCPUs (Intel Xeon), summing to 8.1 min.", "BoltzTraP2, band interpolation and Boltzmann transport (80 atoms, 13 bands, 284 irreducible k-points): 6 s on 4 vCPUs (Intel Xeon).", "Together these used 2.2 vCPU-hours."]}}